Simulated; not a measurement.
{"material": "amorphous SiO₂/largely crystalline HfO₂ with an oxide layer of 75% Dy and 25% Rb", "family": "dipole layers between amorphous silica and largely crystalline hafnia", "design": {"dopant": "Rb", "codopant": "Dy", "share": 75}, "added_cations_1e14_per_cm2": {"Dy": 5.44, "Rb": 1.81}, "method": "Learned potentials made this structure. NEP89 quenched the two films, and PET-MAD relaxed them, and then, with every mass set to 25 u, melted the middle of the stack at 5000 K, held it at 3200 K for 4.5 ps, cooled it to 1400 K in 9 ps and then to 100 K, and relaxed it. r²SCAN in our DFT code at 500 eV (PAW, Γ point, dipole correction) then relaxed it for up to 12 steps, towards 0.12 eV/Å. Atoms tagged 0 stayed where the potentials put them, and those tagged 2 moved as one body. The undoped stacks' and crystalline oxides' values were calculated beforehand in our DFT code, with the same PAW files. A threshold shift is the vacuum step of a blank, which is the same stack with a layer of HfO₂, less this stack's. The learned potential is poor for open 4f shells, so it melted Y in place of Dy, and only the DFT relaxation tells the two apart. There Dy is trivalent, with its 4f electrons held in the core, so their levels are left out of the gap.", "check_against_measurements": "This method missed its check: for six elements, differences between mean shifts were 0.32 V off, where 0.25 was allowed and predicting no change gives 0.44. That supports a large change's direction, and not its size. The other quantities are unchecked. Measured with Dy alone, in other stacks: about −0.25 V from a 1 nm cap, of which an unknown share reached the interface (Van Elshocht et al., Journal of Vacuum Science and Technology B 27, 209, 2009). No measured shift was compared for Rb.", "limits": "There is no silicon channel, gate metal or fixed charge, and the layer was put at the interface by hand. The potentials have no explicit long-range electrostatics. PET-MAD's energies favour large dipoles more than r²SCAN's do, so it probably exaggerates differences between layers. The slab's free faces can set its gap. The melt's height is fixed by an assumed volume for each oxide, which the added thickness mostly repeats.", "note": "This is one small glass. Its step scatters from glass to glass by 0.6 to 1.2 V, depending on the layer, so only the mean of many is a prediction. A state's shares are as our DFT code divides it among the atoms, and another division would give other shares.", "caution": "Some of these results are doubtful; see the notes after them.", "zero_of_the_shifts": "The blank only adds HfO₂ to HfO₂, which should shift nothing, yet its vacuum step lies 0.26 ± 0.05 V from that of the stack with no layer, for an unknown cause. So the zero of these shifts is unsure by about that much, and those from the blank were mostly more negative than the measured ones.", "threshold_shift_of_all_cells_V": {"mean": -0.789, "standard_error": 0.092, "cells": 127, "mean_from_the_stack_with_no_layer": -0.521}, "r2SCAN": {"vacuum_step_hafnia_less_silica_eV": -0.387, "slab_gap_eV": 4.261, "highest_filled_state_shares": {"O": 0.94, "Si": 0.0, "Hf": 0.04, "Dy": 0.01, "Rb": 0.0}, "lowest_empty_state_shares": {"O": 0.47, "Si": 0.0, "Hf": 0.53, "Dy": 0.0, "Rb": 0.0}, "threshold_shift_V": -1.031, "largest_force_left_eV_per_angstrom": 0.068, "dopants": {"Dy": {"effective_coordination_number": 5.37, "oxygen_bond_angstrom": 2.249, "share_of_its_oxygens_on_Si": 0.56, "share_of_its_oxygens_on_Hf": 0.56}, "Rb": {"effective_coordination_number": 8.37, "oxygen_bond_angstrom": 3.084, "share_of_its_oxygens_on_Si": 0.6, "share_of_its_oxygens_on_Hf": 0.5}}, "Si_O_Si_bridges": 40, "oxygens_on_one_Si": 16, "O_O_bonds": 0}, "structure_from_the_learned_potentials": {"cell_angstrom": [10.5, 10.5, 29.0], "elements": "O O O O O O Si O O O O O Si Si O O Si O O Si O O Si Si O O O Si O Si Si O O O O O Si O O O Si O O Si Si Si O Si Si Si Si Si O O Si Si O O O O O Si O O Si O O O O O O O Hf O Hf Hf O Hf Hf Hf O Hf O O O O O O O Hf Hf O Hf Hf O O O O Hf O O O Hf O O O O Hf O O O O O Hf O O O Hf Hf Hf O Hf O O O Hf Hf O O O O O O O O O O Hf Hf O O O Hf O Dy Dy Dy O O O O O Dy O Rb Dy O O Dy O Rb O", "tags": "110111010000111101000011111101010110011010100010111110011111100110000001211121212222122121212111212211212112111221112111122221221122122221211122111111111111111111", "positions_angstrom": [[9.961, 4.376, 12.58], [6.075, 7.372, 13.699], [5.738, 10.232, 6.14], [7.868, 6.148, 15.048], [5.16, 6.005, 16.583], [4.588, 2.3, 9.751], [6.43, 6.566, 7.368], [1.695, 7.114, 11.937], [1.25, 0.537, 7.253], [0.655, 1.933, 5.132], [3.642, 8.702, 6.578], [6.142, 5.999, 8.89], [4.011, 4.038, 13.659], [4.837, 6.352, 9.81], [10.042, 1.335, 8.937], [4.008, 3.254, 12.216], [0.728, 7.141, 7.769], [2.153, 1.777, 9.371], [9.621, 7.134, 5.222], [8.644, 1.46, 8.107], [10.139, 5.967, 7.526], [3.02, 0.403, 5.46], [4.752, 7.085, 12.796], [9.403, 2.864, 13.108], [8.477, 8.229, 13.49], [6.332, 3.591, 11.052], [0.375, 9.124, 11.026], [3.649, 6.45, 16.888], [0.461, 9.756, 5.027], [7.607, 6.848, 13.628], [0.999, 1.764, 8.29], [8.653, 4.453, 10.3], [2.16, 6.698, 7.117], [1.035, 7.246, 9.33], [4.182, 4.911, 10.16], [4.944, 6.432, 6.654], [1.363, 0.512, 5.636], [7.705, 2.274, 9.174], [8.501, 2.316, 11.804], [7.773, 0.113, 7.881], [3.629, 1.036, 9.442], [8.379, 9.39, 5.71], [7.749, 5.819, 12.403], [7.14, 9.61, 6.768], [4.124, 10.233, 6.517], [3.674, 7.267, 7.289], [0.965, 1.498, 15.813], [10.28, 2.947, 6.117], [0.571, 7.539, 10.852], [9.449, 8.662, 14.772], [0.668, 0.768, 14.392], [7.781, 3.111, 10.553], [3.794, 8.324, 13.159], [0.056, 8.493, 7.174], [9.87, 8.713, 5.721], [4.739, 3.511, 10.794], [0.168, 1.841, 13.258], [9.823, 10.296, 14.695], [2.57, 4.072, 14.378], [0.246, 7.783, 14.661], [9.722, 6.692, 11.105], [9.252, 5.818, 6.17], [8.962, 2.128, 6.655], [5.155, 7.114, 11.21], [9.062, 5.331, 11.584], [9.746, 4.379, 5.526], [3.961, 7.389, 8.884], [6.796, 8.162, 7.431], [7.65, 5.815, 6.576], [4.055, 0.388, 8.011], [0.745, 3.134, 7.433], [3.65, 10.456, 10.595], [5.221, 6.683, 22.443], [8.949, 1.492, 20.298], [6.765, 7.21, 16.524], [10.416, 10.307, 20.057], [5.22, 2.799, 23.916], [7.224, 8.736, 19.969], [3.47, 4.095, 23.546], [3.636, 2.35, 19.647], [1.721, 2.799, 23.918], [6.972, 9.346, 23.544], [10.471, 0.316, 22.158], [6.97, 2.845, 21.962], [6.702, 0.503, 15.722], [5.223, 8.051, 23.914], [5.22, 10.491, 23.968], [10.444, 0.895, 18.316], [3.469, 2.844, 21.961], [3.32, 5.479, 19.603], [3.471, 9.345, 23.544], [7.165, 0.081, 18.57], [6.968, 4.095, 23.546], [0.29, 2.914, 19.636], [5.122, 6.479, 20.33], [7.801, 3.919, 19.653], [3.471, 0.317, 22.154], [5.287, 8.74, 16.493], [8.719, 6.681, 22.444], [10.474, 8.095, 21.957], [1.574, 1.414, 20.346], [7.595, 2.49, 17.215], [10.471, 9.343, 23.545], [1.452, 9.342, 19.311], [3.472, 5.568, 22.157], [9.079, 9.128, 19.466], [5.23, 9.244, 19.788], [1.72, 6.681, 22.442], [5.28, 1.945, 18.056], [8.272, 6.787, 20.331], [10.358, 3.719, 17.921], [8.721, 8.05, 23.915], [8.72, 10.492, 23.973], [7.025, 2.155, 19.363], [4.097, 0.692, 16.235], [2.063, 6.888, 20.351], [10.472, 2.843, 21.964], [5.707, 2.094, 16.077], [1.838, 0.412, 17.632], [5.259, 10.234, 17.86], [1.811, 9.399, 16.493], [5.222, 1.432, 22.443], [3.472, 8.094, 21.959], [1.72, 5.241, 23.969], [5.22, 5.241, 23.97], [6.922, 5.652, 19.461], [1.721, 1.431, 22.445], [8.722, 2.8, 23.918], [4.728, 4.028, 19.515], [3.482, 0.067, 18.834], [8.717, 5.241, 23.972], [6.969, 5.567, 22.156], [2.844, 5.177, 17.557], [6.974, 8.096, 21.958], [1.72, 8.049, 23.913], [6.973, 0.319, 22.156], [1.722, 10.49, 23.971], [3.282, 8.608, 19.87], [10.47, 4.095, 23.548], [2.444, 2.365, 17.996], [8.507, 8.639, 16.128], [5.35, 1.508, 20.411], [8.723, 1.432, 22.447], [10.468, 5.567, 22.158], [8.819, 4.303, 16.27], [3.462, 9.261, 15.21], [2.342, 9.451, 11.905], [1.931, 10.456, 13.798], [2.911, 7.011, 15.583], [7.643, 5.623, 17.559], [0.246, 5.018, 15.522], [1.968, 4.006, 19.997], [8.567, 0.463, 16.74], [5.105, 3.383, 14.652], [8.2, 9.856, 11.046], [1.458, 6.122, 14.073], [4.182, 5.635, 13.227], [3.556, 7.378, 18.276], [1.644, 3.626, 16.38], [8.616, 2.956, 14.488], [0.133, 7.144, 17.964], [6.75, 7.667, 18.448]]}, "structure_after_r2SCAN": {"cell_angstrom": [10.5, 10.5, 29.0], "elements": "O O O O O O Si O O O O O Si Si O O Si O O Si O O Si Si O O O Si O Si Si O O O O O Si O O O Si O O Si Si Si O Si Si Si Si Si O O Si Si O O O O O Si O O Si O O O O O O O Hf O Hf Hf O Hf Hf Hf O Hf O O O O O O O Hf Hf O Hf Hf O O O O Hf O O O Hf O O O O Hf O O O O O Hf O O O Hf Hf Hf O Hf O O O Hf Hf O O O O O O O O O O Hf Hf O O O Hf O Dy Dy Dy O O O O O Dy O Rb Dy O O Dy O Rb O", "tags": "110111010000111101000011111101010110011010100010111110011111100110000001211121212222122121212111212211212112111221112111122221221122122221211122111111111111111111", "positions_angstrom": [[9.963, 4.543, 12.506], [6.173, 7.623, 13.601], [5.738, 10.232, 6.14], [7.967, 6.353, 14.951], [5.299, 6.248, 16.503], [4.581, 2.358, 9.734], [6.43, 6.566, 7.368], [1.73, 7.244, 11.889], [1.25, 0.537, 7.253], [0.655, 1.933, 5.132], [3.642, 8.702, 6.578], [6.142, 5.999, 8.89], [4.123, 4.208, 13.62], [4.853, 6.389, 9.811], [10.044, 1.322, 8.929], [4.063, 3.351, 12.219], [0.728, 7.141, 7.769], [2.159, 1.79, 9.359], [9.621, 7.134, 5.222], [8.644, 1.46, 8.107], [10.139, 5.967, 7.526], [3.02, 0.403, 5.46], [4.841, 7.256, 12.741], [9.438, 3.05, 13.063], [8.596, 8.424, 13.423], [6.348, 3.67, 10.989], [0.416, 9.239, 10.957], [3.796, 6.717, 16.811], [0.461, 9.756, 5.027], [7.695, 7.059, 13.542], [0.999, 1.764, 8.29], [8.647, 4.576, 10.236], [2.16, 6.698, 7.117], [1.076, 7.309, 9.304], [4.168, 4.969, 10.165], [4.944, 6.432, 6.654], [1.363, 0.512, 5.636], [7.738, 2.323, 9.161], [8.533, 2.462, 11.777], [7.773, 0.113, 7.881], [3.646, 1.073, 9.431], [8.379, 9.39, 5.71], [7.774, 6.018, 12.318], [7.14, 9.61, 6.768], [4.124, 10.233, 6.517], [3.674, 7.267, 7.289], [1.056, 1.76, 15.743], [10.28, 2.947, 6.117], [0.608, 7.653, 10.807], [9.585, 8.886, 14.689], [0.765, 1.012, 14.334], [7.809, 3.218, 10.511], [3.84, 8.465, 13.088], [0.056, 8.493, 7.174], [9.87, 8.713, 5.721], [4.751, 3.571, 10.775], [0.226, 2.058, 13.194], [9.933, 10.526, 14.633], [2.692, 4.279, 14.343], [0.412, 8.06, 14.527], [9.743, 6.826, 11.012], [9.252, 5.818, 6.17], [8.962, 2.128, 6.655], [5.218, 7.214, 11.153], [9.071, 5.48, 11.506], [9.746, 4.379, 5.526], [3.961, 7.389, 8.884], [6.796, 8.162, 7.431], [7.65, 5.815, 6.576], [4.055, 0.388, 8.011], [0.745, 3.134, 7.433], [3.688, 10.502, 10.587], [5.417, 7.011, 22.343], [9.144, 1.792, 20.205], [6.904, 7.453, 16.435], [10.617, 10.578, 19.985], [5.416, 3.127, 23.816], [7.435, 9.028, 19.855], [3.666, 4.423, 23.446], [3.832, 2.639, 19.527], [1.917, 3.128, 23.819], [7.168, 9.674, 23.444], [10.667, 0.644, 22.058], [7.166, 3.174, 21.862], [6.869, 0.671, 15.801], [5.419, 8.38, 23.814], [5.416, 10.82, 23.868], [10.642, 1.183, 18.252], [3.664, 3.173, 21.862], [3.49, 5.762, 19.522], [3.667, 9.674, 23.444], [7.358, 0.358, 18.533], [7.164, 4.424, 23.446], [0.465, 3.184, 19.544], [5.303, 6.781, 20.232], [7.993, 4.21, 19.548], [3.667, 0.646, 22.055], [5.424, 8.968, 16.39], [8.914, 7.01, 22.344], [10.67, 8.424, 21.858], [1.767, 1.7, 20.254], [7.81, 2.721, 17.15], [10.667, 9.671, 23.445], [1.657, 9.644, 19.226], [3.668, 5.896, 22.057], [9.296, 9.424, 19.295], [5.438, 9.515, 19.676], [1.916, 7.01, 22.342], [5.47, 2.213, 17.951], [8.455, 7.089, 20.226], [10.519, 4.0, 17.834], [8.917, 8.379, 23.815], [8.916, 10.82, 23.873], [7.216, 2.44, 19.276], [4.288, 0.951, 16.108], [2.26, 7.191, 20.261], [10.667, 3.171, 21.864], [5.927, 2.33, 15.995], [2.03, 0.677, 17.55], [5.474, 10.491, 17.732], [1.97, 9.677, 16.394], [5.418, 1.76, 22.344], [3.668, 8.423, 21.86], [1.916, 5.569, 23.87], [5.416, 5.57, 23.871], [7.096, 5.936, 19.376], [1.916, 1.76, 22.346], [8.918, 3.129, 23.819], [4.91, 4.325, 19.387], [3.699, 0.337, 18.712], [8.913, 5.569, 23.872], [7.165, 5.896, 22.057], [2.967, 5.46, 17.474], [7.17, 8.424, 21.859], [1.916, 8.378, 23.813], [7.169, 0.648, 22.056], [1.917, 10.819, 23.872], [3.501, 8.9, 19.769], [10.666, 4.424, 23.448], [2.618, 2.628, 17.9], [8.676, 8.844, 16.058], [5.537, 1.82, 20.315], [8.918, 1.761, 22.347], [10.664, 5.896, 22.058], [8.963, 4.543, 16.205], [3.62, 9.522, 15.122], [2.338, 9.577, 11.904], [2.027, 10.706, 13.73], [3.059, 7.283, 15.507], [7.785, 5.879, 17.467], [0.366, 5.286, 15.425], [2.15, 4.285, 19.889], [8.79, 0.676, 16.756], [5.266, 3.593, 14.57], [8.329, 10.067, 11.107], [1.633, 6.369, 14.034], [4.311, 5.796, 13.178], [3.731, 7.66, 18.18], [1.764, 3.892, 16.328], [8.656, 3.153, 14.445], [0.31, 7.382, 17.904], [6.945, 7.961, 18.339]]}, "notes_on_the_results": {"known_limit": "Where our DFT code holds a lanthanide's 4f shell in the core, it uses pslibrary's PAW files with an added f projector. That projector was set by agreement with VASP, so a repeat in VASP isn't wholly independent. "}, "run_times": ["melt and quench of 2 cells with the learned potential PET-MAD, 64 runs (162 atoms): 2,013 to 7,165 s each on 4 vCPUs (AMD EPYC, Intel Xeon).", "r²SCAN relaxation in our DFT code, 127 runs (162 atoms): 134 to 1,082 s each on 16 vCPUs (AMD EPYC, Intel Xeon).", "HSE06 single point in our DFT code, 4 runs (162 atoms): 441 to 840 s each on 16 vCPUs (AMD EPYC, Intel Xeon)."]}